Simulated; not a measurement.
{"formula": "Mn22CoC6", "space_group": "Fm-3m", "property": "relaxed structure and formation energy", "method": {"name": "r²SCAN", "program": "dft", "known_error": "On magnetic metals in our tests, it missed measured formation enthalpies by 0.08 eV per atom and volumes by 2% on average. Its competing phases and elements may have used any of our builds. Put on one zero, their energies agreed within 0.13 meV per atom in nine of ten, but about one magnetic run in fifty ended in another state."}, "notes": ["A learned potential took the relaxation's first steps, and DFT finished it. No distortion of lower symmetry was looked for, except any that an order of spins or orbitals brings, so the crystal may be unstable against one.", "The hull is built from a list of measured and predicted phases of these elements, in the same method. Most of those were relaxed by a learned potential and then loosely by DFT, which in a few left the potential's cell as it was.", "In our tests the cohesive energies of 22 transition metals missed by 0.4 eV per atom on average, and a compound carries its elements' errors in proportion.", "The states at the Fermi level are averaged over about 0.1 eV.", "A label such as Mn1 counts that element's sites, in the structure's order.", "Our list of phases has no other structure of this formula, so none was compared.", "r²SCAN puts the magnetic metals Cr, Fe and Co too low in energy beside many of their compounds, so one that has been made can seem unstable, most of all where that element is among its competing phases. In our tests, the formation energies of CoSb, Co₂P, Zr₂Co, HfCo₂, FeGe, FeSi and Cr₃Si lay about 0.1 to 0.2 eV per atom above measured ones, but those of Pt's alloys with Cr or Fe (CrPt₃, FePt, FePt₃ and Fe₃Pt) lay about as far below.", "A non-collinear magnetic order, of which none was calculated, may be lower.", "r²SCAN can give a metal moments that are too large, or that the real one lacks, and can choose the wrong order.", "r²SCAN's large moments on Mn made several metals' volumes over 5% too large in our tests."], "caution": "Some of these results are doubtful; see the notes after them.", "values": {"formation_energy_eV_per_atom": 0.008, "energy_above_hull_meV_per_atom": 99, "cohesive_energy_eV_per_atom": 4.18, "band_gap_eV": 0.0, "states_at_fermi_level_per_eV_per_atom": 0.52, "unenhanced_sommerfeld_coefficient_mJ_per_K2_per_mol_of_atoms": 1.22, "density_g_per_cm3": 7.26, "volume_Å3_per_atom": 10.57, "magnetic_order": "ferrimagnetic", "kind_of_order_is_decided_in_this_method": false, "net_moment_μB_per_formula_unit": 0.96, "dimensions_of_bonding": 3, "is_polar": false, "nearest_neighbours_Å": {"Mn–C": 2.07, "Mn–Mn": 2.47, "Mn–Co": 2.55}, "neighbours": {"Mn1": "16 Mn (4 at 2.47 and 12 at 2.95 Å)", "Mn2": "3 C at 2.07 Å and 10 Mn (1 at 2.47, 3 at 2.50 and 6 at 2.68 Å)", "Mn3": "2 C at 2.18 Å (158° apart), 11 Mn at 2.48 to 2.95 Å and 1 Co at 2.55 Å", "Co": "12 Mn at 2.55 Å [cuboctahedron]", "C": "8 Mn (4 at 2.07 and 4 at 2.18 Å) [CMn₈ square antiprism]"}, "lowest_mixture_of_other_formulas": [{"formula": "Mn4C", "space_group": "Pm-3m", "share_of_atoms": 0.69, "formation_energy_eV_per_atom": -0.076, "structure_is_from": "our own calculations"}, {"formula": "Mn2C", "space_group": "Pnnm", "share_of_atoms": 0.207, "formation_energy_eV_per_atom": -0.077, "structure_is_by_analogy": true}, {"formula": "Mn2Co", "space_group": "I4/mmm", "share_of_atoms": 0.103, "formation_energy_eV_per_atom": -0.227, "structure_is_from": "our own calculations"}], "energy_above_that_mixture_meV_per_atom": 99}, "structure": {"cell": {"a": 10.704}, "sites": [["Mn", "8c", 0.25, 0.25, 0.25], ["Mn", "32f", 0.3831, 0.3831, 0.3831], ["Mn", "48h", 0, 0.1681, 0.1681], ["Co", "4a", 0, 0, 0], ["C", "24e", 0.2826, 0, 0]], "relaxed_in": "r²SCAN", "before_relaxation": {"source": "a calculated one from the Alexandria database", "space_group": "Fm-3m", "cell": {"a": 10.404}, "sites": [["Mn", "8c", 0.25, 0.25, 0.25], ["Mn", "32f", 0.382, 0.382, 0.382], ["Mn", "48h", 0, 0.1673, 0.1673], ["Co", "4a", 0, 0, 0], ["C", "24e", 0.2763, 0, 0]]}}, "notes_on_the_results": {"notes": ["Through its 3 C, Mn2 shares edges with 3 Mn, and corners with 15 Mn (Mn–C–Mn 78 to 142°). Through its 2 C, Mn3 shares corners with 14 Mn (Mn–C–Mn 72 to 142°). That count leaves out Co.", "The formation energy is relative to antiferromagnetic δ-Mn (lower in r²SCAN than its usual form), ferromagnetic fcc Co (lower in r²SCAN than its usual form) and graphite.", "The relaxed crystal is itself among the listed phases, one from Alexandria.", "The magnetic order is undecided, since the lowest states are too close to rank with confidence.", "In its magnetic order, a distortion strains the crystal by up to 1.1% and shifts atoms by up to 0.09 Å, which is averaged out in the structure that is given."]}, "run_times": {"relaxation_and_ground_state": ["The learned potential PET-OMat, first guess at the structure, which DFT may not use (29 atoms): 9 s on 4 vCPUs (Intel Xeon).", "r²SCAN single point, with its SCF unconverged (29 atoms, 4×4×4 k-mesh, spin-polarised): 5.8 min on 4 vCPUs (Intel Xeon).", "r²SCAN single point (29 atoms, 4×4×4 k-mesh, spin-polarised): 3.9 min on 16 vCPUs (Intel Xeon).", "r²SCAN relaxation, 10 runs (spin-polarised): from 22 s (29 atoms, 5×5×5 k-mesh, 6 steps) to 17 min (58 atoms, 64 k-points, 12 steps) on 16 vCPUs, summing to 46 min.", "r²SCAN single point, 15 runs (29 atoms, spin-polarised, light settings): from 35 s to 79 s (both of those: 5×5×5 k-mesh) on 4 vCPUs (Intel Xeon), summing to 15 min.", "r²SCAN single point, 92 runs (spin-polarised): from 6 s to 12 min (both of those: 29 atoms, 5×5×5 k-mesh, light settings) on 16 vCPUs, summing to 3.4 h.", "r²SCAN single point with band energies, 2 runs (29 atoms, 432 k-points, spin-polarised): 9.3 min (bands at 211 k-points) and 10 min (bands at 210 k-points) on 16 vCPUs (Intel Xeon).", "Together these used 74 vCPU-hours."]}}